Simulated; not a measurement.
{"step": "C2H4* → CH2CH* + H*", "covered_by": "CH*, 10 in the cell, or 9.8 a nm²", "face": "Ru(0001)", "about": "Part of a network of reactions for the thermal atomic layer deposition of Ru on itself. The slab was cut from the crystal at rev-vdW-DF2's lattice (a = 2.711, c = 4.276 Å), and is 6.4 Å thick, with its lowest 50% of atoms held. In rev-vdW-DF2's tests of this slab with Cl, CO and an adatom, a finer k-mesh than the energies' moved an energy of adsorption by up to 0.01 eV (0.5%), a wider cell (where the site was the same) by 0.01 eV (0.6%), and more held layers by 0.07 eV (3.3%), where the percentages are of those energies' mean size.", "method": "Plane-wave PAW DFT in our DFT code. rev-vdW-DF2 made the structures and vibrations, from starts that learned potentials proposed, and r²SCAN+rVV10, optB88-vdW and RPBE are single points on those structures. optB88-vdW is close kin to rev-vdW-DF2, so their agreement shows little. RPBE has no dispersion, so it binds large fragments too weakly, to the slab and to each other. A star marks what is adsorbed. Energies are electronic, with no zero-point energy unless they say so. PET-MAD ran with D3 dispersion. The slab is Ru64, with its lowest 32 atoms held, in a cell of 1.02 nm² by 22.5 Å, with a dipole correction. Its k-mesh is 2×2 shifted for structures and 3×3 shifted for energies, which are extrapolated from a Gaussian smearing of 0.2 eV. Each energy had a search for lower electronic states. rev-vdW-DF2's also tested for a magnet, and the other methods have spin only where it found one. In a bond or a structure the slab's atoms are marked (s) and the layer's (l), and z is from the slab's highest atom under the layer alone. Atoms count as bonded within 1.22 times the sum of their covalent radii plus 0.1 Å, and hollows of different stacking aren't told apart. Wavenumbers are with the slab held still, so by the reduced mass the stretch of a bond to one of its atoms is too low, by up to about half where that atom is much the lighter. The layer is held still too, so the stretch of a heavy atom's bond to one of its light atoms can be several times too low. The layer's copies are spectators, and whatever the equation names is added to them. Every structure has that same count, which stay whole on the slab but are arranged anew, and its energy is taken against the layer alone, as its own search arranged it, which needn't be the lowest way. What is added can squeeze the spectators into the rest of a small cell, which can cost more than on a wide face at this coverage. Only a metal atom that is added, bare or in a complex, may bond to spectators, and not if one of its ligands is their like. Any other bond to one counts as another species, and so as another step. Whether such a layer would form, or last at a process's temperature, isn't tested here. Each reactant and product is at its lowest found, in a cell of its own with the whole layer.", "the_layer_alone_in_rev-vdW-DF2": {"copies_by_their_bonds": {"C to 3 Ru": 10}}, "search": "The learned potential PET-MAD began 18 scans and 40 guesses with the bonds half made, tried tops in 64 further arrangements of the spectators, and refined the lowest. DFT tried 3 of its lowest paths, and a lower one may exist. Moves between sites, of the spectators too, are taken to be faster than the step.", "known_errors": ["Against 15 barriers of small molecules on Ru, Rh, Ir and NiAl, derived from measurements (three are those of functionals that match molecular beams, one of them RPBE), the mean absolute error was 0.41 eV (46% of the mean size) in rev-vdW-DF2, 0.50 (55%) in r²SCAN+rVV10, 0.35 (39%) in optB88-vdW and 0.16 (18%) in RPBE. On average rev-vdW-DF2 put the 7 from the gas 0.56 eV (77%) too low, the 5 splittings on the surface 0.29 eV (31%) too low and the 3 recombinations 0.28 eV (22%) too high. In rev-vdW-DF2, 29 differences between them of over 0.2 eV (0.87 on average) were 58% off, and 86% had the right sign. So rev-vdW-DF2 missed our pass mark (0.2 eV and 25%, with differences under 50% off and 85% right in sign). RPBE met it. Trends between faces are barely tested. No measured case had a halogen, a precursor or a large ligand, or was on Mo or a silicide.", "That check is of clean faces. Among spectators only two values were checked, water's binding among O on Ru and CO's barrier to burning among O on Rh (with 0.44 of a layer, against the measured 0.5), and the mean absolute error was 0.18 eV (20% of the mean size) in rev-vdW-DF2, 0.33 (37%) in r²SCAN+rVV10, 0.18 (21%) in optB88-vdW and 0.27 (30%) in RPBE. These are too few for a pass.", "A lower arrangement may exist. A fragment that is no step's reactant has seldom had such a start.", "Of 161 random states and tops on covered faces, a search twice as long from another seed found one lower by over 0.1 eV for 29 (18%), by 1.12 eV at most, and only a higher one for 25. It found one for 1 of the 2 that had none.", "In 14 random cases with no spin in the narrower cells, VASP's r²SCAN+rVV10 gave the saddles' heights over their two ends within 0.008 eV of this program's on average (1.0% of their mean size), and 0.04 eV at worst."], "outcome": "The top is a saddle that was converged on DFT's forces, with a negative curvature along its mode. DFT relaxations from its two sides gave the structures before and after it. Those could stop at 0.05 eV/Å, so either may be a shelf and no true minimum.", "top_above_the_reactants_eV": {"covered": {"rev-vdW-DF2": 0.53, "r²SCAN+rVV10": 0.57, "optB88-vdW": 0.6, "RPBE": 0.6, "range": "0.07 eV, 12% of their mean size (0.07 eV without RPBE)"}, "clean": {"rev-vdW-DF2": 0.28, "r²SCAN+rVV10": 0.28, "optB88-vdW": 0.32, "RPBE": 0.3}}, "top_above_the_free_molecule_eV": {"covered": {"rev-vdW-DF2": -0.57, "r²SCAN+rVV10": -0.75, "optB88-vdW": -0.35, "RPBE": 0.61, "range": "1.36 eV, 239% of their mean size (0.40 eV without RPBE)", "signs": "differ, but only by RPBE's"}, "clean": {"rev-vdW-DF2": -1.17, "r²SCAN+rVV10": -1.44, "optB88-vdW": -0.96, "RPBE": -0.23}}, "top_above_the_products_eV": {"covered": {"rev-vdW-DF2": 0.81, "r²SCAN+rVV10": 0.83, "optB88-vdW": 0.82, "RPBE": 0.88, "range": "0.07 eV, 8% of their mean size (0.02 eV without RPBE)"}, "clean": {"rev-vdW-DF2": 0.59, "r²SCAN+rVV10": 0.62, "optB88-vdW": 0.59, "RPBE": 0.58}}, "reaction_energy_eV": {"covered": {"rev-vdW-DF2": -0.28, "r²SCAN+rVV10": -0.27, "optB88-vdW": -0.22, "RPBE": -0.28, "range": "0.06 eV, 23% of their mean size (0.06 eV without RPBE)", "signs": "agree"}, "clean": {"rev-vdW-DF2": -0.31, "r²SCAN+rVV10": -0.35, "optB88-vdW": -0.27, "RPBE": -0.28}}, "rise_of_the_top_from_the_clean_face_eV": {"rev-vdW-DF2": 0.6, "r²SCAN+rVV10": 0.69, "optB88-vdW": 0.62, "RPBE": 0.85, "range": "0.25 eV, 36% of their mean size (0.09 eV without RPBE)", "signs": "agree"}, "rates": {"about": "By transition-state theory, at kT/h over the highest in free energy of the top and the two sides, with no tunnelling, diffusion or count of equivalent paths. Where two fragments meet, a constant is per site, and is to be multiplied by both coverages. The adsorbate's atoms vibrate harmonically on a rigid slab, with imaginary modes and those under 50 cm⁻¹ raised to that, which understates the entropy of what is loosely bound. They leave out the layer's own vibrations and the entropy of its arrangements.", "°C": [200, 300, 400], "forward": {"rev-vdW-DF2_zero_point_change_to_the_top_eV": -0.14, "rev-vdW-DF2_prefactor_over_the_top_at_300_°C_per_s": "7.5e+12", "log10_rate_constant_per_s": {"rev-vdW-DF2": [8.7, 9.5, 10.0], "r²SCAN+rVV10": [8.3, 9.1, 9.7], "optB88-vdW": [7.9, 8.8, 9.5], "RPBE": [7.9, 8.8, 9.5], "range": [0.8, 0.7, 0.5], "range_without_RPBE": [0.8, 0.7, 0.5]}}, "backward": {"rev-vdW-DF2_zero_point_change_to_the_top_eV": -0.01, "rev-vdW-DF2_prefactor_over_the_top_at_300_°C_per_s": "9.4e+12", "log10_rate_constant_per_s": {"rev-vdW-DF2": [4.4, 5.9, 7.0], "r²SCAN+rVV10": [4.1, 5.7, 6.8], "optB88-vdW": [4.2, 5.8, 6.9], "RPBE": [3.6, 5.3, 6.5], "range": [0.8, 0.6, 0.5], "range_without_RPBE": [0.3, 0.2, 0.2]}}, "from_the_gas": {"about": "Of an ideal gas that is trapped at every collision, and then either leaves or takes this step, on 15 sites a nm². It assumes a free way to where the path begins, which may be a ready hole in the layer, so the real chance may be orders of magnitude lower.", "collisions_per_site_and_s_at_10_Pa": [15000.0, 14000.0, 13000.0], "log10_chance_per_collision_if_the_way_in_is_free": {"rev-vdW-DF2": [0.0, 0.0, 0.0], "r²SCAN+rVV10": [0.0, 0.0, 0.0], "optB88-vdW": [-0.1, -0.4, -0.8], "RPBE": [-9.6, -8.6, -7.9], "range": [9.6, 8.6, 7.9], "range_without_RPBE": [0.1, 0.4, 0.8]}}}, "in_rev-vdW-DF2": {"apart": {"C2H4*": "C to 2 Ru (×2); H to 1 Ru", "CH2CH*": "C to 3 Ru; H to 1 Ru; C to 1 Ru", "H*": "H to 3 Ru"}, "along_the_path": {"before": {"eV_against_the_top_on_the_structures_mesh": -0.53, "parting_C4–H6_Å": 1.13, "bonded": "C to 2 Ru (×2); H to 1 Ru"}, "top": {"eV_against_the_top_on_the_structures_mesh": 0.0, "parting_C4–H6_Å": 1.69, "bonded": "C to 2 Ru (×2); H to 1 Ru (×2)"}, "after": {"eV_against_the_top_on_the_structures_mesh": -0.57, "parting_C4–H6_Å": 2.66, "bonded": "C to 2 Ru (×2); H to 1 Ru; H to 3 Ru"}}, "at_the_top": {"bonds_to_the_slab_Å": {"C1–Ru(s)": [2.2, 2.38], "H2–Ru(s)": [1.94], "C4–Ru(s)": [2.08, 2.17], "H6–Ru(s)": [1.65]}, "own_bonds_Å": {"C1–H2": 1.15, "C1–H3": 1.1, "C1–C4": 1.42, "C4–H5": 1.09}, "bader_charge_e": -0.34, "bader_charges_e": {"C1": -0.18, "H2": 0.01, "H3": 0.05, "C4": -0.24, "H5": 0.05, "H6": -0.02}, "work_function_eV": {"the_layer_alone": 4.29, "with_it": 3.99}, "wavenumbers_cm-1": "757i 197 272 323 389 424 571 754 856 884 1019 1123 1195 1440 1855 2436 3006 3044", "to_the_nearest_spectators_Å": ["H6–C(l) 2.65", "C1–C(l) 2.98", "H2–C(l) 3.10"], "structure_Å": "C1 0.00 0.00 1.76; H2 -1.15 -0.02 1.69; H3 0.27 0.71 2.55; C4 0.69 -1.23 1.58; H5 1.42 -1.58 2.32; H6 -0.16 -2.68 1.42; Ru(s) -1.28 0.14 -0.23; Ru(s) 1.34 0.14 0.03; Ru(s) 0.03 -2.19 -0.14; C(l) -2.59 -3.72 1.20; C(l) 2.79 0.89 1.21; C(l) -3.91 -1.33 1.20"}}, "doubts": ["The barrier to getting through the layer from the gas has no estimate here, and may be what limits this step."], "run_times": ["a search for a fragment's layers with the learned potential PET-MAD (104 atoms): 704 s on 16 vCPUs (AMD EPYC).", "anneals by molecular dynamics, and relaxations with a learned potential, and not DFT (84 atoms): 109 s on one shared H100.", "relaxations with a learned potential, and not DFT (84 atoms): 1 s on one shared H100.", "rev-vdW-DF2 relaxation of a slab in our DFT code, 5 runs (84 atoms): 36 to 47 s each on 16 vCPUs (AMD EPYC).", "rev-vdW-DF2 single point on a slab in our DFT code, with a search for lower electronic states, 3 runs (84 to 90 atoms): 26 to 254 s each on 16 vCPUs (AMD EPYC).", "a search for a fragment's poses with the learned potential PET-MAD (70 atoms): 76 s on 16 vCPUs (AMD EPYC).", "a search for a step's saddles with the learned potential PET-MAD, 2 runs (70 to 90 atoms): 437 to 850 s each on 16 vCPUs (AMD EPYC).", "a search for a fragment's poses among spectators with the learned potential PET-MAD (90 atoms): 224 s on 16 vCPUs (AMD EPYC).", "rev-vdW-DF2 search for a saddle and its ends in our DFT code, with the learned potential PET-MAD choosing the steps (90 atoms): 697 s on 16 vCPUs (Intel Xeon).", "r²SCAN+rVV10 single point on a slab in our DFT code, with a search for lower electronic states, 2 runs (84 to 90 atoms): 123 to 330 s each on 16 vCPUs (AMD EPYC, Intel Xeon).", "optB88-vdW single point on a slab in our DFT code, with a search for lower electronic states, 2 runs (84 to 90 atoms): 40 to 51 s each on 16 vCPUs (AMD EPYC).", "RPBE single point on a slab in our DFT code, with a search for lower electronic states, 2 runs (84 to 90 atoms): 27 to 89 s each on 16 vCPUs (AMD EPYC, Intel Xeon).", "rev-vdW-DF2 force constants of an adsorbate by finite differences in our DFT code (90 atoms): 404 s on 16 vCPUs (AMD EPYC)."]}